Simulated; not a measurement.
{"formula": "Zn5Te4Se", "space_group": "P3m1", "property": "lattice thermal conductivity", "of": {"temperature_K": 600}, "method": {"name": "the phonons' Boltzmann equation with three-phonon, four-phonon and isotope scattering, and wave-like tunnelling between branches, on forces from r²SCAN+rVV10", "program": "The DFT code, phono3py 4.13 and FourPhonon 1.3, with our own scripts for the force constants", "known_error": "In our tests near 300 K, some in PBEsol, crystals that were too anharmonic for this method or had imaginary modes came out at 0.3 to 4 times the measured value."}, "notes": ["Te and Se are ordered here on sites with like surroundings, over which a real sample may mix them at random. The conductivity is the ordered model's. Scattering by disorder is left out, so the disordered alloy's may be several times lower, above all where it mixes unlike masses.", "An element's sites are numbered in the order in which the structure lists them.", "Wavevectors q are in the reciprocal axes of the conventional cell.", "The values leave out spin–orbit coupling.", "The remaining notes are on the crystal's structure and ground state.", "Without spin–orbit coupling, a narrow gap in r²SCAN+rVV10 of a compound of Sb, Te, Hg or Tl can be too wide as well as too narrow.", "With spin–orbit coupling a gap in r²SCAN+rVV10 is usually too narrow, so it needn't be nearer the real one than the gap without."], "caution": "Some of these results are doubtful; see the notes after them.", "structure": {"cell": {"a": 4.231, "c": 34.802}, "sites": [["Zn", "1a", 0, 0, 0], ["Zn", "1a", 0, 0, 0.193], ["Zn", "1a", 0, 0, 0.3863], ["Zn", "1a", 0, 0, 0.5911], ["Zn", "1a", 0, 0, 0.7955], ["Zn", "1b", "1/3", "2/3", 0.1024], ["Zn", "1b", "1/3", "2/3", 0.2957], ["Zn", "1b", "1/3", "2/3", 0.4888], ["Zn", "1b", "1/3", "2/3", 0.6933], ["Zn", "1b", "1/3", "2/3", 0.8978], ["Te", "1a", 0, 0, 0.0756], ["Te", "1a", 0, 0, 0.2689], ["Te", "1a", 0, 0, 0.4622], ["Te", "1a", 0, 0, 0.6666], ["Te", "1a", 0, 0, 0.8711], ["Te", "1b", "1/3", "2/3", 0.5644], ["Te", "1b", "1/3", "2/3", 0.7689], ["Te", "1b", "1/3", "2/3", 0.9733], ["Se", "1b", "1/3", "2/3", 0.1728], ["Se", "1b", "1/3", "2/3", 0.3661]], "relaxed_in": "r²SCAN+rVV10", "starting_structure": "a calculated one from the Alexandria database"}, "values": {"conductivity_W_per_m_K": null}, "ground_state": {"method": "r²SCAN+rVV10", "program": "dft", "energy_above_hull_meV_per_atom": 23, "magnetic_order": "none"}, "notes_on_the_results": {"notes": ["The conductivity isn't settled, since in displacements as large as thermal motion's at 600 K the cubic forces are 31.0% of the harmonic ones, and we trust force constants of the lattice at rest only up to 30%. Its phonons' widths are on average 3.3% of their frequencies. The fitted force constants give no imaginary phonon.", "The solution itself came to 4.30 W/(m K), as a mean over directions. That and the figures below may be far off, and count as no values. In our tests, crystals that were too anharmonic mostly came out at 0.4 to 0.9 times their measured conductivities, but CuI at 4 times. The force constants were fitted to the forces in 70 randomly displaced supercells, with Born charges found by perturbation theory with r²SCAN.", "By direction, the solution came to 4.62 W/(m K) in the plane of a and b, and 3.65 along c.", "The heat capacity is 1.52 MJ/(m³ K). In displacements as large as classical thermal motion's, the cubic forces are 31% of the harmonic ones. The strongest bonds set that figure, which says little of a loosely held atom. Over all the modes, most of which carry little heat, the phonons' widths are on average 3.3% of their frequencies, and would be 1.4% without four-phonon scattering. Four-phonon collisions make 26% of the scattering of those that carry the heat.", "Half of the heat is carried by phonons below 34 cm⁻¹, and nine tenths below 73, in a spectrum that reaches 232. Half is carried by free paths of over 72 nm, in modes that hold 0.98% of the heat capacity. Half is carried by phonons that are faster than 1.9 km/s, and half by those that live longer than 34 ps. These medians follow whichever modes still carry the heat, so more scattering can raise them.", "By frequency, 21% of the heat is carried below 20 cm⁻¹, and from there, in steps of 10 cm⁻¹, the shares are 12, 27, 12, 9, 8, 4, 1 and 2%, with 5% above 100. By branch, counted from the lowest at each wavevector, the first 6 carry 13, 14, 6, 7, 6 and 3%, and the other 54 together 50%.", "These are the 8 modes with the largest shares of the heat on this mesh of 363 wavevectors, each with its number of equivalent wavevectors, its frequency, speed and lifetime, and their joint share: branch 7 at q = (1/11, 0, 0), ×6, 32 cm⁻¹, 3.8 km/s, 43 ps, 4.6%; branch 2 at q = (1/11, 0, 1/3), ×6, 18 cm⁻¹, 2.0 km/s, 120 ps, 3.2%; branch 1 at q = (1/11, 0, 0), ×6, 16 cm⁻¹, 1.9 km/s, 120 ps, 3.1%; branch 7 at q = (0, 1/11, 1/3), ×6, 34 cm⁻¹, 3.5 km/s, 37 ps, 3.0%; branch 2 at q = (0, 1/11, 1/3), ×6, 18 cm⁻¹, 2.0 km/s, 110 ps, 2.9%; branch 5 at q = (0, 0, 1/3), ×2, 14 cm⁻¹, 4.4 km/s, 190 ps, 2.5%; branch 2 at q = (1/11, 0, 0), ×6, 16 cm⁻¹, 1.8 km/s, 74 ps, 1.8%; branch 1 at q = (1/11, 0, 1/3), ×6, 17 cm⁻¹, 1.8 km/s, 80 ps, 1.7%. The modes nearest Γ also stand for the longer waves that the mesh misses, so their shares, and those of the lowest frequencies, depend on the mesh. The four-phonon rates are sampled at random, so the lifetime and share of a mode that is scattered mostly that way can be far off.", "It would be 41% higher without four-phonon scattering, 1% higher with one isotope of each element, and 1% lower by relaxation times, which treat every collision as resisting the flow. Tunnelling between modes gives 5% of it, or 0.22 W/(m K), which is left out of the shares of the heat above. Our own correction for the longest sound waves, which phono3py's mesh samples poorly, gives 8% of the conductivity. In grains of 100 nm, whose walls scatter every phonon, it is 2.60 W/(m K), or 60% as much. Of the heat in those grains, tunnelling aside, half is carried below 47 cm⁻¹ and nine tenths below 91, and the lowest three branches carry 23%. With the bulk crystal's tunnelling, the conductivity within such a grain is 2.93 W/(m K) along a, 2.93 along b and 1.94 along c. Tunnelling isn't calculated again for the mean values without four-phonon scattering, with one isotope of each element and in grains, but is held at 0.22 W/(m K).", "By the fitted force constants, the lowest optical mode at Γ is 17 cm⁻¹, moving the atoms mostly perpendicular to c, with 60% of its kinetic energy on Te (14% on Te6 and 13% on Te1) and 35% on Zn; and the lowest mode of the waves that double the cell, at A, is 9 cm⁻¹, moving the atoms mostly perpendicular to c, with 64% of its kinetic energy on Te (14% on Te7 and 13% on Te5) and 34% on Zn. Under 40 cm⁻¹ the fit can be off by tens of cm⁻¹, and can hide a weak instability.", "In its harmonic spectrum, by frozen waves, a mode at Γ or on the zone's boundary is too soft, beside the calculation's noise, to be sure of its frequency or that it's real.", "The remaining notes are on the crystal's structure and ground state.", "The ground state's band edges weren't searched for again with spin–orbit coupling, so its gap with that may be too wide."]}, "run_times": {"this_property": ["Drawing of randomly displaced supercells: 2 s on 4 vCPUs (Intel Xeon).", "r²SCAN+rVV10 single point, 74 runs: from 23 s (60 atoms, 8 k-points) to 2.0 min (100 atoms, 12 k-points) on 16 vCPUs (AMD EPYC), summing to 56 min.", "r²SCAN DFPT permittivity and Born charges with their ground state (20 atoms, 64 k-points, 242-point k-mesh for the density and further k-points of its own for the field's response): 10 s on one H100 GPU.", "phono3py and FourPhonon, phonon Boltzmann transport with three-phonon scattering and randomly sampled four-phonon processes, after a fit of force constants to given forces (20 atoms, 363 three-phonon q-points): 6.0 min on 16 vCPUs (AMD EPYC).", "Together these used 17 vCPU-hours and 10 s of an H100."]}}